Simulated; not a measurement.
{"formula": "Ra4YMn3O12", "space_group": "R-3m", "property": "relaxed structure and formation energy", "method": {"name": "r²SCAN+U (U = 1.7 eV on Mn)", "program": "dft", "known_error": "On oxides and halides with a U in our tests, it missed measured formation enthalpies by 0.03 eV per atom and volumes by 1% on average."}, "notes": ["DFT took every step of the relaxation. No distortion of lower symmetry was looked for, except any that an order of spins or orbitals brings, so the crystal may be unstable against one.", "The values with spin–orbit coupling rest on a further run, with no atom moved and the spins started along c. All the others leave it out.", "The hull is built from a list of measured and predicted phases of these elements, in the same method. Most of those were relaxed by a learned potential and then loosely by DFT, which in a few left the potential's cell as it was.", "The energies of the metals with a U, and of O₂, F₂ and Cl₂, each have a shift that is fitted to measured formation enthalpies.", "The states at the Fermi level are averaged over about 0.1 eV.", "A label such as Ra1 counts that element's sites, in the structure's order.", "The formation energy is relative to bcc Ra, hcp Y (ferromagnetic in r²SCAN, unlike the real metal; the moments lower that metal by about 40 meV per Y atom), Mn's fitted energy and O₂'s fitted energy.", "Our list of phases has no other structure of this formula, so none was compared.", "Nearly all the compounds of Ra from which the hull is built are copies of like elements' compounds, so a missing competing phase is likelier than usual.", "Radium has no stable isotope, so this crystal is radioactive.", "r²SCAN+U can choose the wrong magnetic order, or give one to a crystal that really has none."], "caution": "Some of these results are doubtful; see the notes after them.", "values": {"formation_energy_eV_per_atom": -2.647, "energy_above_hull_meV_per_atom": 5, "band_gap_eV": 0.0, "states_at_fermi_level_per_eV_per_atom": 0.6, "unenhanced_sommerfeld_coefficient_mJ_per_K2_per_mol_of_atoms": 1.41, "density_g_per_cm3": 7.75, "volume_Å3_per_atom": 14.45, "magnetic_order": "ferromagnetic", "kind_of_order_is_decided_in_this_method": true, "net_moment_μB_per_formula_unit": 8.01, "formation_energy_with_spin_orbit_eV_per_atom": -2.647, "band_gap_with_spin_orbit_eV": 0.0, "states_at_fermi_level_with_spin_orbit_per_eV_per_atom": 0.56, "dimensions_of_bonding": 3, "is_polar": false, "nearest_neighbours_Å": {"Mn–O": 1.84, "Y–O": 2.23, "Ra–O": 2.93}, "neighbours": {"Ra1 and Ra2": "12 O at 2.93 to 3.10 Å", "Y": "6 O at 2.23 Å [YO₆ octahedron]", "Mn1 and Mn2": "6 O at 1.84 to 1.99 Å [MnO₆ octahedron, angles 79 to 96°]", "O1": "2 Mn at 1.89 and 1.99 Å (82° apart) and 4 Ra (1 at 2.93, 2 at 2.97 and 1 at 2.99 Å)", "O2": "1 Mn at 1.84 Å, 1 Y at 2.23 Å and 4 Ra (2 at 2.96, 1 at 3.07 and 1 at 3.10 Å)"}, "shortest_distances_of_other_pairs_Å": {"Mn–Mn": 2.56, "Ra–Mn": 3.51, "Ra–Y": 3.68}, "lowest_mixture_of_other_formulas": [{"formula": "Ra6Mn5O16", "space_group": "Cmce", "share_of_atoms": 0.675, "formation_energy_eV_per_atom": -2.506, "structure_is_by_analogy": true}, {"formula": "Y2O3", "space_group": "Ia-3", "share_of_atoms": 0.125, "formation_energy_eV_per_atom": -3.96, "structure_is_from": "the Materials Project"}, {"formula": "RaMnO3", "space_group": "P6_3/mmc", "share_of_atoms": 0.125, "formation_energy_eV_per_atom": -2.487, "structure_is_by_analogy": true}, {"formula": "RaO2", "space_group": "I4/mmm", "share_of_atoms": 0.075, "formation_energy_eV_per_atom": -2.065, "structure_is_by_analogy": true}], "energy_above_that_mixture_meV_per_atom": 5}, "structure": {"cell": {"a": 5.904, "c": 28.729}, "sites": [["Ra", "6c", 0, 0, 0.1301], ["Ra", "6c", 0, 0, 0.2848], ["Y", "3a", 0, 0, 0], ["Mn", "3b", 0, 0, 0.5], ["Mn", "6c", 0, 0, 0.4109], ["O", "18h", 0.1425, 0.8575, 0.4579], ["O", "18h", 0.1543, 0.8457, 0.6223]], "relaxed_in": "r²SCAN+U (U = 1.7 eV on Mn)", "before_relaxation": {"source": "a guess, made by putting other elements into another crystal's structure, with its cell estimated from like compounds, by learned potentials and a fit to DFT's volumes", "space_group": "R-3m", "cell": {"a": 5.911, "c": 28.909}, "sites": [["Ra", "6c", 0, 0, 0.1304], ["Ra", "6c", 0, 0, 0.2825], ["Y", "3a", 0, 0, 0], ["Mn", "3b", 0, 0, 0.5], ["Mn", "6c", 0, 0, 0.411], ["O", "18h", 0.1456, 0.8544, 0.4585], ["O", "18h", 0.1553, 0.8447, 0.6215]]}}, "notes_on_the_results": {"notes": ["Through its 12 O, Ra1 shares faces with 7 Ra, 1 Y and 6 Mn, and corners with 9 Ra and 3 Mn. Through its 12 O, Ra2 shares faces with 7 Ra, 3 Y and 4 Mn, and corners with 9 Ra and 3 Mn. Through its 6 O, Y shares faces with 8 Ra, and corners with 6 Mn. Through its 6 O, Mn1 shares faces with 6 Ra and 2 Mn, and corners with 6 Ra. Through its 6 O, Mn2 shares faces with 7 Ra and 1 Mn, and corners with 3 Ra and 3 Y.", "The relaxed crystal is itself among the listed phases, one built by analogy with a form of Ba₄CeMn₃O₁₂.", "Occupations of the d shells' natural orbitals, out of 1 for each spin, with U = 1.7 eV on Mn: Mn1, majority 0.99, 0.96 × 2, 0.51 × 2 and minority 0.34 × 2, 0.15, 0.14 × 2; Mn2, majority 0.97 × 3, 0.49 × 2 and minority 0.33 × 2, 0.16, 0.14 × 2.", "The electrons with a U may settle in several states, and this is the lowest that a search found in this cell.", "Its Fermi level lies about 0.2 eV below a gap of about 2.6 eV, with 1 hole between them for every 20 atoms. A functional without exact exchange, or a high symmetry, can spread out a carrier that the real crystal traps.", "The crystal comes out as a metal with its U, which suits insulators: a U favours moments, and an order of charges or orbitals that would open a gap can be missed."]}, "run_times": {"relaxation_and_ground_state": ["r²SCAN+U single point, 21 runs (20 atoms): from 33 s (25 k-points, spin-polarised, light settings) to 4.8 min (32 k-points, spin-polarised) on 4 vCPUs (Intel Xeon), summing to 32 min.", "r²SCAN+U single point, 20 runs (spin-polarised): from 12 s (20 atoms, 128 k-points, light settings) to 10 min (80 atoms, 64 k-points, light settings) on 16 vCPUs, summing to 30 min.", "r²SCAN+U search for the lowest filling of the orbitals, 2 runs (20 atoms, 16 k-points, spin-polarised, light settings): 19 to 34 s each on 4 vCPUs (Intel Xeon).", "r²SCAN+U relaxation, 3 runs (spin-polarised): from 4.5 min (20 atoms, 196 k-points, 8 steps) to 9.7 min (40 atoms, 80 k-points, 8 steps) on 16 vCPUs (Intel Xeon), summing to 19 min.", "r²SCAN+U single point with band energies, 2 runs (20 atoms, 392 k-points, spin-polarised): 56 s (bands at 3 k-points) and 99 s (bands at 98 k-points) on 16 vCPUs (Intel Xeon).", "r²SCAN+U single point with density of states (20 atoms, 64 k-points, 512-point k-mesh for the density of states, spin-polarised): 24 s on 16 vCPUs (Intel Xeon).", "r²SCAN+U+SOC single point with density of states (20 atoms, 64 k-points, 512-point k-mesh for the density of states): 4.1 min on 16 vCPUs (Intel Xeon).", "Together these used 17 vCPU-hours."]}}